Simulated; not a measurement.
{"formula": "NaS2", "space_group": "I-42d", "property": "point defect", "of": {"defect": "F on S's site", "site": ["S", "16e", 0.0325, 0.2531, 0.2968]}, "method": {"name": "HSE06 supercell at one k-point, with the atoms held where r²SCAN left them after a search in PBEsol, and corrected for its size", "program": "VASP 6.6.1, with our DFT code for the band gap and the permittivities, and pydefect 0.10.1 for the correction", "known_error": "Twenty donors' levels were 0.13 eV from measured ones on average, but the eight deeper than 0.1 eV were 0.3 off and the worst 1.2; it binds localised holes less deeply than our study in r²SCAN, by up to 2 eV in the widest gaps."}, "notes": ["Only the nearest neighbours are listed, so longer bonds may be left out.", "The remaining notes are on the crystal's structure and ground state.", "The gap in r²SCAN is typically 20 to 30% too narrow, by our tests."], "caution": "Some of these results are doubtful; see the notes after them.", "structure": {"cell": {"a": 9.622, "c": 11.714}, "sites": [["Na", "8c", 0, 0, 0.1747], ["Na", "8d", 0.2708, 0.25, 0.125], ["S", "16e", 0.0325, 0.2531, 0.2968], ["S", "16e", 0.1171, 0.6468, 0.6483]], "relaxed_in": "r²SCAN", "starting_structure": "a measured one from the Crystallography Open Database"}, "values": {"host_band_gap_eV": 3.09, "stable_charges": [1, 0, -1], "further_charges_may_be_stable": true, "transition_levels": [{"charges": "+1/0", "above_valence_band_eV": 0.02, "below_conduction_band_eV": 3.07}, {"charges": "0/-1", "above_valence_band_eV": 1.31, "below_conduction_band_eV": 1.78}]}, "ground_state": {"method": "r²SCAN", "program": "our DFT code", "energy_above_hull_meV_per_atom": 0, "magnetic_order": "none"}, "notes_on_the_results": {"notes": ["Charges from +1 to −1 were calculated, in a supercell of 48 atoms whose images lie 9.6 Å apart. There, at one mean-value k-point, away from Γ, VASP relaxed 14 defect structures with PBEsol, and then, with r²SCAN, the best at each charge that the defect held. A relaxation stops, often at its first step in the second functional, once it is predicted to gain under 4 meV more in the first or 8 meV in the second, and that gain is counted. One that runs out of steps may have up to 50 meV left. The size correction (after Kumagai and Oba) uses a static permittivity of 8.0 to 8.7 by axis. Of two sites it is on the one that is lowest at a charge of +1, by 0.39 eV in PBEsol. Its other charges were started only there, and on another site its levels may differ.", "VASP then ran HSE06 on four of the defect's structures and on the perfect cell, with the atoms held. Those are the states that were stable in r²SCAN or might become so, and the hybrid hasn't tested any other charge. The valence-band top is the perfect cell's highest level, moved by r²SCAN's step from its k-point to the true top, and the gap of 3.1 eV is HSE06's by our DFT code.", "As the Fermi level rises through the gap, the defect's charge goes from +1 to 0, then −1. (+1/0) lies 0.02 eV above the valence-band top and 3.07 eV below the conduction-band bottom. (0/−1) lies 1.31 eV above the valence-band top and 1.78 eV below the conduction-band bottom.", "Counting from the valence-band top, the study from r²SCAN's energies, in the same gap, has (0/−1) at 1.65 eV. That study's energy at a charge of 0 isn't plain r²SCAN's, whose self-interaction tends to spread a carrier. The trapped hole's energy is taken from its orbital, as calculated in the same structure without that carrier.", "At a charge of +1, it has 1 S at 1.96 Å and 2 Na at 2.26 to 2.30 Å, where S had 1 S at 2.08 Å, and lies 0.8 Å off the site. At a charge of 0, with one unpaired electron and 77% of the atoms' spin on two S, it has 4 Na at 2.23 to 2.34 Å, where S had 1 S at 2.08 Å (of which 1 S is now 3.23 Å away), and lies 0.8 Å off the site, and 2 Na atoms have moved 0.8 Å towards the defect's site. At a charge of −1, it has 4 Na at 2.23 to 2.31 Å, where S had 1 S at 2.08 Å (of which 1 S is now 3.42 Å away), and lies 0.9 Å off the site, and 2 Na atoms have moved 0.8 to 1.0 Å towards the defect's site.", "With self-interaction taken out, the study in r²SCAN traps a hole 1.65 eV from the valence-band top, at a charge of 0. Methods can differ by half an eV or more on such a carrier, even on one structure.", "No starting structure put a second hole into the first one's distortion, so a state with two may lie lower than any here, which would deepen its level or add one.", "The level (+1/0) lies so near the valence-band top that the charge +1 may not be stable. In the study in r²SCAN, the last hole at a charge of +1 is bound hardly more deeply, if at all, than one that traps itself in the perfect crystal, which gains 0.40 eV with its self-interaction avoided. So it may belong or pass to the host, and that charge may not be stable. HSE06 often makes so wide a gap too narrow, by a few tenths of an eV or, in the widest, by over 2 eV, so levels may lie further from one edge or both than is given, and one just inside the true gap may be missed."]}, "run_times": {"this_property": ["Our DFT code, r²SCAN single point (24 atoms, 16 k-points): 11 s on 4 vCPUs (Intel Xeon).", "Our DFT code, HSE06 single point with band energies (24 atoms, 16 k-points, bands at 5 k-points): 3.3 min on 16 vCPUs (Intel Xeon).", "Our DFT code, r²SCAN single point with band energies (24 atoms, 45 k-points, bands at 4 k-points): 13 s on 4 vCPUs (Intel Xeon).", "Our DFT code, r²SCAN DFPT Γ-point phonons, permittivity and Born charges with their ground state (24 atoms, 3×3×3 k-mesh, further k-points of its own for the field's response): 56 s on 16 vCPUs (Intel Xeon).", "pydefect, finite-size charge corrections, 28 runs: 2 to 3 s each on 4 vCPUs (Intel Xeon), summing to 58 s.", "Its runs, timed or not, include those on the perfect crystal, and the semilocal search for the defect's structures."]}}